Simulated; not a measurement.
{"formula": "Cu3ZnNi4O12", "space_group": "Im-3", "property": "band gap", "method": {"name": "HSE06, without phonons or spin–orbit coupling", "program": "dft", "known_error": "In our tests HSE06 and r²SCAN disagreed on which magnets are half-metals, as on Co₂MnSi and Co₂FeSi, and we have no test of one spin's gap against measurement."}, "notes": ["HSE06 exaggerates a metal's splitting of the spins, and can make a half-metal of one that really has no such gap, or no moments.", "The calculation keeps the crystal's symmetry, so it could miss a gap that needs orbitals or charges to order, or atoms to pair.", "The remaining notes are on the crystal's structure and ground state.", "r²SCAN binds monovalent Cu in oxides too weakly against divalent Cu and the metal, by about 0.1 eV for each Cu atom in our test against measurement. So it makes Cu₂O unstable against CuO and Cu, though the real one is stable.", "r²SCAN+U can choose the wrong magnetic order, or give one to a crystal that really has none."], "caution": "The crystal's structure or ground state is in some doubt; see the notes after the results.", "structure": {"cell": {"a": 7.115}, "sites": [["Cu", "6b", 0, 0.5, 0.5], ["Zn", "2a", 0, 0, 0], ["Ni", "8c", 0.25, 0.25, 0.25], ["O", "24g", 0, 0.1719, 0.3074]], "relaxed_in": "r²SCAN+U (U = 2.4 eV on Ni)", "starting_structure": "a calculated one from the Alexandria database"}, "values": {"band_gap_eV": 0.0, "gap_of_one_spin_eV": 2.45, "sizes_of_the_largest_moments_within_atomic_spheres_μB": {"Ni": 0.97, "O": 0.1}}, "ground_state": {"method": "r²SCAN+U", "program": "dft", "energy_above_hull_meV_per_atom": 121, "band_gap_eV": 0.0, "magnetic_order": "ferromagnetic"}, "notes_on_the_results": {"notes": ["It is a half-metal in HSE06: the minority spin has a gap of 2.45 eV, with the Fermi level about 1.1 eV above the gap's lower edge.", "In r²SCAN+U it is a half-metal too.", "The remaining notes are on the crystal's structure and ground state.", "The crystal comes out as a metal with its U, which suits insulators: a U favours moments, and an order of charges or orbitals that would open a gap can be missed."]}, "run_times": {"this_property": ["HSE06 single point with band energies, 2 runs (20 atoms, 5×5×5 k-mesh, bands at 5 k-points, spin-polarised): 2.3 min each on 16 vCPUs (Intel Xeon).", "PBEsol+U single point, 6 runs (20 atoms, 3×3×3 k-mesh, spin-polarised): 7 to 36 s each on 4 vCPUs (Intel Xeon), summing to 2.0 min.", "PBEsol+U search for the lowest filling of the orbitals (20 atoms, 3×3×3 k-mesh, spin-polarised, light settings): 3.0 min on 4 vCPUs (Intel Xeon).", "Together these used 94 vCPU-minutes."]}}